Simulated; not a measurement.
{"material": "amorphous Al₀.₇Ta₀.₃O₁.₈ on monolayer MoTe₂", "family": "amorphous insulators on monolayer channels", "design": {"channel": "MoTe2", "host": "Al", "guest": "Ta", "share": 0.3, "nitrogen": 0}, "what": "one cell of amorphous Al₀.₇Ta₀.₃O₁.₈", "formula": "Al28Ta12O72", "method": "Quenched from the melt with the learned potential PET-MAD, which also gave the vibrations, and relaxed with its cell in r²SCAN (our DFT code). The gap with vibrations is from one snapshot, so its difference from the gap at rest is noisy. A gap is at Γ. It passes over one filled level for every 20 anions, and up to as many empty ones that are spread over fewer than ten atoms. The number of empty levels that are passed over is 4 in r²SCAN, 3 in HSE06, and in dielectric-dependent PBE0 3 at rest and 4 in the snapshot. So those four gaps may not all end on the same level. With 3 empty levels passed over in each, and the same filled ones, the gaps would be 4.38, 5.57, 7.01 and 6.67 eV. Our DFT code is version 0.2.0, and VASP is version 6.6.1, in our patched build r10. PET-MAD gives forces in two ways, as the gradient of its energy and by a quicker direct prediction, which needn't agree with it. This cell was quenched with the gradient, and the glasses in the method's own check against measurements with the direct forces. The optical permittivity is from r²SCAN in VASP.", "check_against_measurements": {"summary": "This method failed its check, against 20 barriers for holes by photoemission on MoS₂ and WS₂ of one or more layers. A change of insulator was 1.31 eV off (root mean square), where 0.5 was allowed and predicting no change gives 1.28. The values were 1.0 eV off, and the worst, one each of TiO₂ and ZnO, 2.5 eV. Three changes of channel on silica were 0.95 eV off, against 0.57. Six conduction edges by internal photoemission were from 0.4 eV too low to 1.4 eV too high. These figures are from before hydrogen was tethered to the anions in the melt. The channel's gap, which the barrier for electrons subtracts, is unchecked, as are the density, the permittivity and the bonds.", "properties": {}}, "caveats": ["By our own rule, a cell is partly crystallised if its cations' strongest Bragg peak is over half a perfect crystal's. Glassy ones have 0.15 to 0.4 of it, and some lie between.", "The hybrid's gaps of these glasses can miss those of real films by about 2 eV either way. Silica's is 9.9 eV against a measured 8.9 (Afanas'ev and Stesmans, 2000)."], "quench_ps": 14.1, "partly_crystallised": false, "density_g_cm3": 4.67, "optical_permittivity_zz": 3.17, "gap_ev": {"r2scan": 4.639, "hse06": 5.574, "dielectric_dependent_pbe0": 7.006, "dielectric_dependent_pbe0_with_vibrations": 6.935}, "cations": {"Al": {"anions_around": 4.5, "median_bond_angstrom": 1.801}, "Ta": {"anions_around": 5.667, "median_bond_angstrom": 1.956}}, "largest_force_left_ev_angstrom": 0.03, "structure_from_learned_potential": {"lattice_angstrom": [[11.323, 0.0, 0.0], [0.0, 11.323, 0.0], [0.0, 0.0, 11.323]], "sites_fractional": [["O", 0.0869, 0.2031, 0.6463], ["O", 0.3151, 0.7483, 0.1685], ["O", 0.5115, 0.2525, 0.6549], ["Al", 0.5785, 0.115, 0.6269], ["O", 0.2187, 0.227, 0.8454], ["Ta", 0.9464, 0.2946, 0.1262], ["Al", 0.8711, 0.9144, 0.7635], ["O", 0.9556, 0.7279, 0.5276], ["Ta", 0.2241, 0.2178, 0.2559], ["O", 0.5152, 0.4525, 0.7307], ["O", 0.6167, 0.0681, 0.0789], ["O", 0.3898, 0.8277, 0.5853], ["O", 0.7654, 0.6808, 0.4437], ["O", 0.4254, 0.9132, 0.3447], ["O", 0.396, 0.514, 0.104], ["Ta", 0.6155, 0.5811, 0.4453], ["Al", 0.4647, 0.1126, 0.1063], ["Ta", 0.5965, 0.9809, 0.3657], ["O", 0.939, 0.9667, 0.634], ["Ta", 0.8994, 0.8019, 0.0899], ["O", 0.2248, 0.5746, 0.7407], ["Al", 0.4392, 0.9902, 0.866], ["Al", 0.336, 0.9047, 0.2148], ["Al", 0.3962, 0.7924, 0.4382], ["O", 0.0058, 0.0893, 0.8913], ["O", 0.9281, 0.821, 0.8829], ["O", 0.8984, 0.261, 0.7289], ["O", 0.4666, 0.6826, 0.7366], ["Al", 0.3925, 0.9741, 0.633], ["O", 0.4383, 0.9477, 0.1089], ["O", 0.2914, 0.3548, 0.5974], ["O", 0.052, 0.7506, 0.341], ["Al", 0.0441, 0.565, 0.0732], ["O", 0.696, 0.4999, 0.3203], ["O", 0.3982, 0.1111, 0.9612], ["O", 0.6665, 0.6049, 0.6092], ["Ta", 0.8599, 0.6665, 0.8399], ["O", 0.5375, 0.2606, 0.1317], ["Al", 0.7769, 0.1686, 0.7612], ["O", 0.7317, 0.111, 0.6223], ["O", 0.146, 0.5635, 0.2179], ["Al", 0.0975, 0.4609, 0.3649], ["O", 0.6886, 0.613, 0.8521], ["O", 0.5075, 0.6914, 0.4017], ["O", 0.1769, 0.7758, 0.6483], ["Ta", 0.8382, 0.414, 0.3471], ["Al", 0.2522, 0.4577, 0.1403], ["Al", 0.5845, 0.5888, 0.7383], ["Al", 0.3961, 0.6708, 0.0595], ["O", 0.0506, 0.7235, 0.1015], ["O", 0.7368, 0.9427, 0.4469], ["O", 0.5485, 0.8945, 0.9145], ["Ta", 0.8774, 0.0256, 0.4942], ["O", 0.4441, 0.3394, 0.9217], ["Al", 0.4459, 0.3827, 0.6028], ["Al", 0.222, 0.2038, 0.568], ["O", 0.9715, 0.9836, 0.3634], ["O", 0.8329, 0.1672, 0.0706], ["O", 0.913, 0.1805, 0.4775], ["O", 0.6257, 0.8747, 0.2391], ["O", 0.1668, 0.5638, 0.4973], ["O", 0.001, 0.3454, 0.289], ["O", 0.0191, 0.2981, 0.9789], ["O", 0.7957, 0.7857, 0.7133], ["Al", 0.9566, 0.2908, 0.5787], ["Al", 0.6858, 0.1917, 0.1581], ["O", 0.1728, 0.4991, 0.0054], ["O", 0.9309, 0.4607, 0.1103], ["O", 0.8274, 0.3797, 0.502], ["O", 0.2039, 0.1867, 0.4118], ["O", 0.5029, 0.0336, 0.7334], ["Ta", 0.0565, 0.2279, 0.8177], ["O", 0.3303, 0.9051, 0.7916], ["Al", 0.131, 0.5187, 0.8551], ["O", 0.3222, 0.7007, 0.9232], ["Ta", 0.1256, 0.7232, 0.5036], ["O", 0.9682, 0.9613, 0.1014], ["O", 0.6395, 0.1201, 0.2972], ["Ta", 0.3174, 0.7372, 0.7605], ["O", 0.2958, 0.0827, 0.6079], ["O", 0.0669, 0.386, 0.5141], ["O", 0.0782, 0.1553, 0.1884], ["O", 0.2754, 0.3015, 0.0922], ["Al", 0.3218, 0.2467, 0.9514], ["O", 0.2335, 0.3857, 0.2908], ["O", 0.0885, 0.4055, 0.7593], ["Al", 0.5017, 0.3964, 0.0612], ["O", 0.6313, 0.4682, 0.0413], ["Al", 0.9044, 0.7015, 0.3695], ["O", 0.7718, 0.91, 0.0325], ["O", 0.6712, 0.2454, 0.8376], ["O", 0.5123, 0.4586, 0.4878], ["O", 0.7887, 0.2993, 0.225], ["O", 0.8082, 0.6695, 0.0212], ["Al", 0.88, 0.0422, 0.9827], ["Al", 0.1664, 0.7361, 0.2328], ["Al", 0.8156, 0.6806, 0.5957], ["Al", 0.1671, 0.4543, 0.6253], ["O", 0.2536, 0.7565, 0.393], ["Al", 0.0502, 0.0004, 0.2303], ["O", 0.9466, 0.546, 0.3565], ["O", 0.887, 0.584, 0.7021], ["O", 0.553, 0.7112, 0.0596], ["O", 0.8502, 0.7696, 0.2373], ["O", 0.8036, 0.0328, 0.8396], ["Ta", 0.6046, 0.895, 0.0681], ["Al", 0.5453, 0.3156, 0.802], ["O", 0.3508, 0.1183, 0.2193], ["O", 0.5178, 0.0302, 0.5121], ["Al", 0.6622, 0.6092, 0.0104], ["O", 0.1802, 0.9157, 0.2235], ["O", 0.9989, 0.59, 0.9094]]}, "structure_after_r2scan": {"lattice_angstrom": [[11.289, -0.064, 0.122], [-0.064, 11.497, -0.083], [0.122, -0.083, 11.177]], "sites_fractional": [["O", 0.0874, 0.2044, 0.6422], ["O", 0.3152, 0.7484, 0.1657], ["O", 0.5139, 0.2548, 0.6506], ["Al", 0.5778, 0.1167, 0.6273], ["O", 0.2227, 0.2277, 0.8397], ["Ta", 0.9455, 0.2956, 0.1279], ["Al", 0.8725, 0.9094, 0.7634], ["O", 0.9554, 0.7236, 0.5304], ["Ta", 0.2239, 0.2233, 0.2558], ["O", 0.5174, 0.4508, 0.7347], ["O", 0.6168, 0.069, 0.0759], ["O", 0.389, 0.83, 0.5857], ["O", 0.7641, 0.6838, 0.444], ["O", 0.4231, 0.9125, 0.3438], ["O", 0.3957, 0.5146, 0.1031], ["Ta", 0.6132, 0.5849, 0.4448], ["Al", 0.465, 0.1148, 0.1059], ["Ta", 0.5952, 0.9826, 0.3633], ["O", 0.9374, 0.9639, 0.6313], ["Ta", 0.9025, 0.8035, 0.0898], ["O", 0.2241, 0.5733, 0.7383], ["Al", 0.4372, 0.9898, 0.8689], ["Al", 0.3359, 0.9012, 0.213], ["Al", 0.3963, 0.7925, 0.4366], ["O", 0.0097, 0.0897, 0.8907], ["O", 0.9317, 0.8186, 0.8819], ["O", 0.8988, 0.2564, 0.7316], ["O", 0.4645, 0.6788, 0.7277], ["Al", 0.3907, 0.9755, 0.6327], ["O", 0.4371, 0.9514, 0.1069], ["O", 0.2923, 0.3535, 0.5983], ["O", 0.0532, 0.751, 0.3433], ["Al", 0.0424, 0.5649, 0.0761], ["O", 0.6964, 0.5001, 0.3218], ["O", 0.3957, 0.1121, 0.9623], ["O", 0.6666, 0.6015, 0.6097], ["Ta", 0.8606, 0.6648, 0.8405], ["O", 0.5399, 0.2615, 0.1307], ["Al", 0.7782, 0.1623, 0.7637], ["O", 0.7317, 0.1064, 0.6229], ["O", 0.1447, 0.565, 0.2185], ["Al", 0.0971, 0.4633, 0.367], ["O", 0.6862, 0.6143, 0.8536], ["O", 0.5086, 0.6948, 0.3993], ["O", 0.1746, 0.7734, 0.6529], ["Ta", 0.8372, 0.4155, 0.3489], ["Al", 0.2502, 0.459, 0.1398], ["Al", 0.5823, 0.5881, 0.7403], ["Al", 0.3972, 0.6682, 0.0579], ["O", 0.0515, 0.7226, 0.102], ["O", 0.7349, 0.945, 0.4423], ["O", 0.5494, 0.896, 0.9088], ["Ta", 0.8753, 0.0267, 0.4944], ["O", 0.4465, 0.3373, 0.9229], ["Al", 0.4468, 0.3838, 0.6048], ["Al", 0.2271, 0.2029, 0.5701], ["O", 0.9713, 0.9838, 0.3616], ["O", 0.8345, 0.165, 0.072], ["O", 0.9131, 0.1795, 0.4771], ["O", 0.624, 0.8762, 0.2348], ["O", 0.1663, 0.5637, 0.4966], ["O", 0.0018, 0.3465, 0.2889], ["O", 0.0213, 0.297, 0.9798], ["O", 0.7964, 0.7814, 0.716], ["Al", 0.9567, 0.2897, 0.5787], ["Al", 0.6857, 0.192, 0.1569], ["O", 0.171, 0.4987, 0.0053], ["O", 0.9288, 0.4596, 0.1138], ["O", 0.8259, 0.377, 0.5038], ["O", 0.2067, 0.1923, 0.4136], ["O", 0.4976, 0.0387, 0.7345], ["Ta", 0.0593, 0.2267, 0.8163], ["O", 0.3295, 0.9026, 0.796], ["Al", 0.1304, 0.5178, 0.855], ["O", 0.3243, 0.6976, 0.922], ["Ta", 0.1258, 0.7207, 0.5051], ["O", 0.9721, 0.9609, 0.0994], ["O", 0.6386, 0.1211, 0.2971], ["Ta", 0.3171, 0.7375, 0.7593], ["O", 0.2919, 0.0791, 0.6071], ["O", 0.0648, 0.3884, 0.5152], ["O", 0.0798, 0.1546, 0.1904], ["O", 0.2728, 0.3047, 0.091], ["Al", 0.3222, 0.246, 0.9499], ["O", 0.2317, 0.3904, 0.2916], ["O", 0.0885, 0.4035, 0.7605], ["Al", 0.5031, 0.3959, 0.0626], ["O", 0.6313, 0.4717, 0.0437], ["Al", 0.9056, 0.7016, 0.3706], ["O", 0.7744, 0.9106, 0.0336], ["O", 0.6685, 0.2387, 0.8364], ["O", 0.5072, 0.4656, 0.4896], ["O", 0.7867, 0.3006, 0.2259], ["O", 0.8074, 0.672, 0.0237], ["Al", 0.8838, 0.0409, 0.9837], ["Al", 0.1662, 0.7351, 0.2317], ["Al", 0.814, 0.6765, 0.5965], ["Al", 0.1675, 0.4535, 0.6242], ["O", 0.2549, 0.7526, 0.3919], ["Al", 0.0542, 0.0018, 0.2284], ["O", 0.9459, 0.5466, 0.3595], ["O", 0.8836, 0.5804, 0.7016], ["O", 0.5519, 0.714, 0.0573], ["O", 0.8531, 0.7723, 0.2398], ["O", 0.8071, 0.0291, 0.8404], ["Ta", 0.6049, 0.8979, 0.0633], ["Al", 0.5485, 0.315, 0.8009], ["O", 0.3514, 0.1268, 0.2204], ["O", 0.5156, 0.0308, 0.5126], ["Al", 0.6614, 0.6111, 0.0134], ["O", 0.1811, 0.9149, 0.223], ["O", 0.9987, 0.5901, 0.9107]]}, "run_times": ["r²SCAN and HSE06 on the channel in our DFT code, 2 runs (3 to 12 atoms): 17 to 235 s each on 16 vCPUs (AMD EPYC, Intel Xeon).", "melt and quench of the film with PET-MAD, 16 runs (163 atoms): 2,739 to 3,248 s each on 4 vCPUs (AMD EPYC).", "relaxation of the sheet on the film with PET-MAD and D3, 16 runs (199 atoms): 315 to 907 s each on 4 vCPUs (AMD EPYC, Intel Xeon).", "r²SCAN+rVV10 relaxation of the stack in our DFT code, 16 runs (199 atoms): 102 to 354 s each on 16 vCPUs (AMD EPYC, Intel Xeon).", "melt, quench and vibrations of the glass with PET-MAD, on its energy's gradient, 6 runs (112 atoms): 3,404 to 3,529 s each on 4 vCPUs (AMD EPYC).", "r²SCAN relaxation of the glass in our DFT code, 6 runs (112 atoms): 133 to 341 s each on 16 vCPUs (AMD EPYC, Intel Xeon).", "levels of the glass in our DFT code, once with HSE06 and twice with dielectric-dependent PBE0, 6 runs (112 atoms): 190 to 817 s each on 16 vCPUs (AMD EPYC, Intel Xeon)."]}